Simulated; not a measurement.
{"series": "Ions by the loss of Cl from OsOClₙ, in the gas", "what_changes": "the number of Cl ligands, n", "about": "These values are gathered from the members' own records, and the series may have further members that aren't given here. A pair of members is compared in the methods that have both. The methods disagree on it if two put it in opposite orders, each by more than any stated margin, and it's otherwise too close to tell if one is within that margin. Signs are counted likewise. A percentage is null where the mean size is within the margin. Agreement between methods doesn't show that they're right.", "quantities": [{"quantity": "the threshold at 0 K of dissociative attachment, with the electron on what is lost, in eV", "methods_and_checks": ["A threshold is the least energy that an electron has to bring for the parts at rest, with no barrier or resonance calculated, and a negative one means that the step gives out energy. Single points in PySCF, in a triple-zeta basis with diffuse functions (quadruple zeta for CCSD(T)), on ωB97X-D3(BJ) structures, with a shared spin–orbit shift and, unless the value is vertical, zero-point energy. A member may never have been made. Each ion has the lowest form that any start reached. Other isomers weren't searched for, and may lie lower. Thresholds of attachment aren't checked against measurements."], "members": [{"member": "e⁻ + OsOCl → OsO + Cl⁻", "note": "The methods disagree on the spin of OsO: the triplet is lower in B2GP-PLYP-D3(BJ), by up to 0.03 eV. The relaxed OsO is taken as the singlet in every method. The methods disagree on the spin of OsO: the quintet is lower in PBE0-D3(BJ) and r²SCAN-D4, by up to 0.13 eV. The relaxed OsO is taken as the singlet in every method. Its own record has more doubts."}, {"member": "e⁻ + OsOCl2 → OsOCl + Cl⁻", "note": "The spin–orbit shift, which is only rough for a transition metal's ions, is 0.35 eV for this value.", "ωB97M-V": 0.13, "PBE0-D3(BJ)": 0.27, "r²SCAN-D4": 0.26, "B2GP-PLYP-D3(BJ)": 0.29, "CCSD(T)": 0.14}, {"member": "e⁻ + OsOCl3 → OsOCl2 + Cl⁻", "ωB97M-V": -1.11, "PBE0-D3(BJ)": -0.85, "r²SCAN-D4": -0.69, "B2GP-PLYP-D3(BJ)": -0.97, "CCSD(T)": -1.12}, {"member": "e⁻ + OsOCl4 → OsOCl3 + Cl⁻", "ωB97M-V": -1.36, "PBE0-D3(BJ)": -1.18, "r²SCAN-D4": -1.08, "B2GP-PLYP-D3(BJ)": -0.99, "CCSD(T)": -1.15}]}, {"quantity": "the threshold at 0 K of dissociative ionisation, in eV", "methods_and_checks": ["A threshold is the least energy that an electron has to bring for the parts at rest, with no barrier or resonance calculated, and a negative one means that the step gives out energy. Single points in PySCF, in a triple-zeta basis with diffuse functions (quadruple zeta for CCSD(T)), on ωB97X-D3(BJ) structures, with a shared spin–orbit shift and, unless the value is vertical, zero-point energy. A member may never have been made. Each ion has the lowest form that any start reached. Other isomers weren't searched for, and may lie lower. The check that follows covers only the members that are marked as within it. On 16 measured thresholds of dissociative ionisation (of halomethanes, three hydrides and three carbonyls), ωB97M-V is off by a mean of 0.25 eV (2.1%), which passes the limit of 3% that was set beforehand, as do its trends."], "members": [{"member": "e⁻ + OsOCl → OsO⁺ + Cl + 2 e⁻", "note": "The quartet of OsO⁺ lies too close to its sextet to be sure of its spin. The doublet of OsO⁺ lies too close to its sextet to be sure of its spin.", "ωB97M-V": 13.59, "PBE0-D3(BJ)": 13.35, "r²SCAN-D4": 13.54, "B2GP-PLYP-D3(BJ)": 13.6, "CCSD(T)": 13.45}, {"member": "e⁻ + OsOCl2 → OsOCl⁺ + Cl + 2 e⁻", "note": "The methods disagree on the spin of OsOCl⁺: the singlet is lower in B2GP-PLYP-D3(BJ), by up to 0.04 eV. The relaxed OsOCl⁺ is taken as the triplet in every method.", "ωB97M-V": 13.12, "PBE0-D3(BJ)": 13.07, "r²SCAN-D4": 12.99, "B2GP-PLYP-D3(BJ)": 13.18, "CCSD(T)": 13.05}, {"member": "e⁻ + OsOCl3 → OsOCl2⁺ + Cl + 2 e⁻", "ωB97M-V": 11.74, "PBE0-D3(BJ)": 11.75, "r²SCAN-D4": 11.7, "B2GP-PLYP-D3(BJ)": 11.64, "CCSD(T)": 11.59}, {"member": "e⁻ + OsOCl4 → OsOCl3⁺ + Cl + 2 e⁻", "ωB97M-V": 11.66, "PBE0-D3(BJ)": 11.49, "r²SCAN-D4": 11.37, "B2GP-PLYP-D3(BJ)": 11.61, "CCSD(T)": 11.64}], "agreement": {"margin": 0.05, "all methods": {"on_each_member's_sign": {"agree": 4, "disagree": 0}, "on_each_pair's_order": {"agree": 5, "disagree": 0, "too_close_to_tell": 1}}, "PBE0-D3(BJ) against ωB97M-V": {"on_each_member's_sign": {"agree": 4, "disagree": 0}, "on_each_pair's_order": {"agree": 6, "disagree": 0}, "mean_difference": -0.112, "mean_absolute_difference_as_percent_of_the_mean_size": 0.9, "mean_absolute_difference_in_changes_between_members_as_percent_of_their_mean_size": 12.1}, "r²SCAN-D4 against ωB97M-V": {"on_each_member's_sign": {"agree": 4, "disagree": 0}, "on_each_pair's_order": {"agree": 6, "disagree": 0}, "mean_difference": -0.128, "mean_absolute_difference_as_percent_of_the_mean_size": 1.0, "mean_absolute_difference_in_changes_between_members_as_percent_of_their_mean_size": 11.6}, "B2GP-PLYP-D3(BJ) against ωB97M-V": {"on_each_member's_sign": {"agree": 4, "disagree": 0}, "on_each_pair's_order": {"agree": 5, "disagree": 0, "too_close_to_tell": 1}, "mean_difference": -0.02, "mean_absolute_difference_as_percent_of_the_mean_size": 0.4, "mean_absolute_difference_in_changes_between_members_as_percent_of_their_mean_size": 7.5}, "CCSD(T) against ωB97M-V": {"on_each_member's_sign": {"agree": 4, "disagree": 0}, "on_each_pair's_order": {"agree": 5, "disagree": 0, "too_close_to_tell": 1}, "mean_difference": -0.095, "mean_absolute_difference_as_percent_of_the_mean_size": 0.8, "mean_absolute_difference_in_changes_between_members_as_percent_of_their_mean_size": 6.4}}}, {"quantity": "the threshold at 0 K of dissociative attachment, with the electron on what remains, in eV", "methods_and_checks": ["A threshold is the least energy that an electron has to bring for the parts at rest, with no barrier or resonance calculated, and a negative one means that the step gives out energy. Single points in PySCF, in a triple-zeta basis with diffuse functions (quadruple zeta for CCSD(T)), on ωB97X-D3(BJ) structures, with a shared spin–orbit shift and, unless the value is vertical, zero-point energy. A member may never have been made. Each ion has the lowest form that any start reached. Other isomers weren't searched for, and may lie lower. Thresholds of attachment aren't checked against measurements."], "members": [{"member": "e⁻ + OsOCl → OsO⁻ + Cl", "ωB97M-V": 2.56, "PBE0-D3(BJ)": 2.57, "r²SCAN-D4": 2.6, "B2GP-PLYP-D3(BJ)": 2.66, "CCSD(T)": 2.53}, {"member": "e⁻ + OsOCl2 → OsOCl⁻ + Cl", "note": "In ωB97M-V, OsOCl⁻ is a mixture of spins (⟨S²⟩ is 0.23, against 0.00 for a pure singlet), and no energy is corrected for that.", "ωB97M-V": 1.43, "PBE0-D3(BJ)": 1.59, "r²SCAN-D4": 1.6, "B2GP-PLYP-D3(BJ)": 1.6, "CCSD(T)": 1.25}, {"member": "e⁻ + OsOCl3 → OsOCl2⁻ + Cl", "ωB97M-V": 0.05, "PBE0-D3(BJ)": 0.32, "r²SCAN-D4": 0.58, "B2GP-PLYP-D3(BJ)": 0.27, "CCSD(T)": 0.05}, {"member": "e⁻ + OsOCl4 → OsOCl3⁻ + Cl", "ωB97M-V": -1.22, "PBE0-D3(BJ)": -0.81, "r²SCAN-D4": -0.41, "B2GP-PLYP-D3(BJ)": -0.65, "CCSD(T)": -0.97}], "agreement": {"margin": 0.05, "all methods": {"on_each_member's_sign": {"agree": 3, "disagree": 0, "too_close_to_tell": 1}, "on_each_pair's_order": {"agree": 6, "disagree": 0}}, "PBE0-D3(BJ) against ωB97M-V": {"on_each_member's_sign": {"agree": 3, "disagree": 0, "too_close_to_tell": 1}, "on_each_pair's_order": {"agree": 6, "disagree": 0}, "mean_difference": 0.212, "mean_absolute_difference_as_percent_of_the_mean_size": 16.2, "mean_absolute_difference_in_changes_between_members_as_percent_of_their_mean_size": 10.3}, "r²SCAN-D4 against ωB97M-V": {"on_each_member's_sign": {"agree": 3, "disagree": 0, "too_close_to_tell": 1}, "on_each_pair's_order": {"agree": 6, "disagree": 0}, "mean_difference": 0.388, "mean_absolute_difference_as_percent_of_the_mean_size": 29.5, "mean_absolute_difference_in_changes_between_members_as_percent_of_their_mean_size": 21.0}, "B2GP-PLYP-D3(BJ) against ωB97M-V": {"on_each_member's_sign": {"agree": 3, "disagree": 0, "too_close_to_tell": 1}, "on_each_pair's_order": {"agree": 6, "disagree": 0}, "mean_difference": 0.265, "mean_absolute_difference_as_percent_of_the_mean_size": 20.2, "mean_absolute_difference_in_changes_between_members_as_percent_of_their_mean_size": 11.5}, "CCSD(T) against ωB97M-V": {"on_each_member's_sign": {"agree": 3, "disagree": 0, "too_close_to_tell": 1}, "on_each_pair's_order": {"agree": 6, "disagree": 0}, "mean_difference": 0.01, "mean_absolute_difference_as_percent_of_the_mean_size": 8.7, "mean_absolute_difference_in_changes_between_members_as_percent_of_their_mean_size": 10.4}}}]}